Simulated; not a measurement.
{"formula": "Sc4RhIr", "space_group": "C2/c", "property": "orbital make-up of the electronic states", "method": {"name": "r²SCAN, with Löwdin's projections of the states", "program": "our DFT code", "known_error": "In our tests on 61 crystals, our DFT code and VASP agreed within 0.05 eV on a centre and 1 point on a share nine times in ten, but another choice of orbitals often changes a share by 10 to 60% of itself, and typically moves a centre by 0.1 eV, or by 0.3 for an early metal's d and 0.7 for a metal's p."}, "notes": ["Our DFT code projects the states on free atoms' orbitals, made orthogonal by Löwdin's method, and our own script averages over energy, so counts and shares are approximate.", "A shell's centre is the mean energy of the middle 80% of its filled states, over all its element's atoms, and its marks are the means around their 10% and 90% points. Its count includes its share of the bonds, so a formally empty shell has one too.", "Energies are from the Fermi level, and states are counted down to −12 eV, or −17 for Sc 3d. A shell may have gaps between its marks, so its centre is a mean and needn't be a level. Weight in a distant band can pull a mark far out, and the centre too.", "Densities of states are of both spins, and are converged to about 5%, except beside narrow peaks and in dips. Those at the Fermi level are averaged over about 0.1 eV, so beside a steep edge they take in its tail.", "The rest of the states lies in shells that aren't named, such as most elements' outer s, or in no orbital, as between the atoms. Most metals' empty p shells aren't projected on, so their neighbours' counts and shares take in part of that weight.", "The d shell of Sc is wide enough to take in part of the neighbours' states, so its weight in the filled states and at the Fermi level can be too high.", "These states are calculated without spin–orbit coupling, which would split Ir 5d."], "caution": "The crystal's structure or ground state is in some doubt; see the notes after the results.", "structure": {"cell": {"a": 8.385, "b": 12.187, "c": 5.823, "beta": 124.13}, "sites": [["Sc", "8f", 0.1331, 0.1811, 0.101], ["Sc", "8f", 0.1924, 0.4387, 0.2702], ["Rh", "4e", 0, 0.9999, 0.25], ["Ir", "4e", 0, 0.6368, 0.25]], "relaxed_in": "r²SCAN", "starting_structure": "a calculated one from the Alexandria database"}, "values": {"filled_shells": {"Sc 3d": {"electrons_per_atom": 1.8, "centre_eV": -2.12, "lower_mark_eV": -3.9, "upper_mark_eV": -0.2}, "Rh 4d": {"electrons_per_atom": 8.4, "centre_eV": -3.1, "lower_mark_eV": -4.1, "upper_mark_eV": -2.0}, "Ir 5d": {"electrons_per_atom": 8.1, "centre_eV": -3.09, "lower_mark_eV": -3.8, "upper_mark_eV": -2.3}}, "states_at_the_fermi_level_per_eV_per_atom": 0.87, "mean_states_per_eV_per_atom_in_ranges_from_the_fermi_level": {"−1.5 to 0 eV": 0.52, "−0.3 to 0 eV": 0.76, "0 to 0.3 eV": 1.05, "0 to 1.5 eV": 1.2}, "shares_at_the_fermi_level_percent": {"Sc 3d": 72, "Ir 5d": 4, "Rh 4d": 3, "the rest": 21}, "states_at_the_fermi_level_per_eV_per_atom_of_its_element": {"Sc 3d": 0.94, "Rh 4d": 0.14, "Ir 5d": 0.2}}, "ground_state": {"method": "r²SCAN", "program": "our DFT code", "energy_above_hull_meV_per_atom": 78, "magnetic_order": "ferromagnetic", "kind_of_order_is_decided_in_this_method": false}, "notes_on_the_results": {"notes": ["Within 1.5 eV of the Fermi level the density of states, per eV and atom and averaged over about 0.1 eV, is highest (1.45) at +1.20 eV. Within 1.5 eV of the Fermi level it is lowest (0.41) at −0.95 eV.", "The remaining notes are on the crystal's structure and ground state.", "The magnetic order is undecided, since the lowest states are too close to rank with confidence. DFT often gives a metal weak moments that the real one lacks, so this one's may not be real."]}, "run_times": {"this_property": ["Our DFT code, r²SCAN single point with density of states (12 atoms, 7×7×7 k-mesh, 13×13×13 k-mesh for the density of states, spin-polarised): 2.6 min on 16 vCPUs (AMD EPYC)."]}}